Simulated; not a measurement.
{"formula": "FeTi(PO4)2", "space_group": "P2_1/m", "property": "electronic permittivity and Born charges", "method": {"name": "HSE06 perturbation theory, with the ions held, on the structure from r²SCAN+U (U = 2.5 eV on Fe and 1.4 eV on Ti), in its magnetic order and averaged over that order's domains", "program": "dft", "known_error": "In our tests of HSE06 on 15 magnetic insulators, beside four in which it gave no value or didn't finish, the electronic permittivity was typically 6% from the measured one, and no crystal's mean error was much over 10%, except in two compounds of Eu, whose values were 20 and 51% too high."}, "notes": ["The indices and the reflectance, at normal incidence, hold well below the gap and above the vibrations, and the polarisability is by Clausius and Mossotti's relation. A single permittivity is a mean over directions, and the single index and the reflectance follow from the mean electronic permittivity. The principal indices are listed lowest first, and the birefringence is their spread.", "Tensors have x along a and y in the plane of a and b, and a Born tensor is that of the atom at its site's listed position, with a row for each direction of the field. An element's sites are numbered in the structure's order.", "The structure's stability wasn't tested in HSE06.", "The remaining notes are on the crystal's structure and ground state.", "In our tests on oxides, the gap in r²SCAN with a U missed measured ones by 0.5 eV on average, and was about as often too wide as too narrow.", "r²SCAN+U can choose the wrong magnetic order, or give one to a crystal that really has none."], "structure": {"cell": {"a": 4.913, "b": 5.904, "c": 9.848, "beta": 90.04}, "sites": [["Fe", "2e", 0.0439, 0.25, 0.271], ["Ti", "2e", 0.4518, 0.25, 0.7747], ["P", "2e", 0.5737, 0.25, 0.0929], ["P", "2e", 0.8717, 0.25, 0.5978], ["O", "2e", 0.1699, 0.25, 0.6437], ["O", "2e", 0.2698, 0.25, 0.1069], ["O", "2e", 0.6511, 0.25, 0.9411], ["O", "2e", 0.8506, 0.25, 0.4467], ["O", "4f", 0.2859, 0.5523, 0.3317], ["O", "4f", 0.2881, 0.543, 0.8357]], "relaxed_in": "r²SCAN+U (U = 2.5 eV on Fe and 1.4 eV on Ti)", "starting_structure": "a calculated one from the Materials Project"}, "values": {"electronic_permittivity": 3.39, "refractive_index": 1.84, "principal_refractive_indices": [1.836, 1.839, 1.849], "birefringence": 0.012, "reflectance_below_the_gap": 0.088, "electronic_polarisability_Å3_per_formula_unit": 15.1, "electronic_permittivity_tensor": [[3.39, 0, 0.01], [0, 3.37, 0], [0.01, 0, 3.41]], "born_charges_e": [{"site": "Fe", "mean": 2.56, "tensor": [[2.56, 0, -0.24], [0, 2.38, 0], [-0.45, 0, 2.74]]}, {"site": "Ti", "mean": 4.93, "tensor": [[4.78, 0, 0.34], [0, 5.07, 0], [0.71, 0, 4.93]]}, {"site": "P1", "mean": 4.12, "tensor": [[3.0, 0, 0.29], [0, 4.61, 0], [-0.28, 0, 4.76]]}, {"site": "P2", "mean": 3.97, "tensor": [[4.9, 0, -0.39], [0, 2.35, 0], [0.28, 0, 4.65]]}, {"site": "O1", "mean": -2.25, "tensor": [[-3.81, 0, -1.59], [0, -0.95, 0], [-1.5, 0, -2.0]]}, {"site": "O2", "mean": -1.62, "tensor": [[-2.06, 0, 0.55], [0, -1.22, 0], [0.65, 0, -1.58]]}, {"site": "O3", "mean": -2.06, "tensor": [[-1.02, 0, -0.35], [0, -1.18, 0], [-0.45, 0, -3.97]]}, {"site": "O4", "mean": -1.88, "tensor": [[-1.3, 0, 0.26], [0, -1.01, 0], [0.34, 0, -3.34]]}, {"site": "O5", "mean": -1.79, "tensor": [[-2.07, -0.13, 0.85], [-0.41, -1.74, -0.02], [0.62, 0, -1.57]]}, {"site": "O6", "mean": -2.09, "tensor": [[-1.45, 0.27, -0.28], [0.22, -3.29, -0.85], [-0.26, -0.71, -1.53]]}]}, "ground_state": {"method": "r²SCAN+U", "program": "dft", "energy_above_hull_meV_per_atom": 26, "magnetic_order": "antiferromagnetic"}, "notes_on_the_results": {"notes": ["The remaining notes are on the crystal's structure and ground state.", "Another structure of this formula, one from the Materials Project in space group R3, lies 7 meV per atom below the crystal."]}, "run_times": {"this_property": ["HSE06 single point (48 atoms, 8 k-points, spin-polarised): 19 min on 16 vCPUs (Intel Xeon).", "HSE06 DFPT permittivity and Born charges with their ground state (48 atoms, 8 k-points, further k-points of its own for the field's response, spin-polarised): 28 min on 32 vCPUs (Intel Xeon).", "Together these used 20 vCPU-hours."]}}